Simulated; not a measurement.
{"formula": "KBC9N3F5", "space_group": "P2_1/c", "property": "Bader charges", "method": {"name": "r²SCAN, with Bader's analysis of the density", "program": "our DFT code", "known_error": "In our tests on over 100 crystals, our DFT code's and VASP's mean charges of an element differed by 0.01 e in the median, and by about 0.3 e at most, in perchlorates, where our DFT code's match a calculation with all the electrons."}, "notes": ["Sites are numbered by element in the order of the structure's list, and are given only where an element's atoms differ by 0.05 e or more.", "A Bader charge is not an oxidation state: in a salt it's usually smaller, and in an alloy it also counts how the atoms share the space.", "Our own script averages the atoms' charges, and gives any maximum of the density on a bond between two like atoms of a non-metal or metalloid to those atoms.", "The remaining notes are on the crystal's structure and ground state.", "The gap in r²SCAN is typically 20 to 30% too narrow, by our tests."], "structure": {"cell": {"a": 11.896, "b": 12.887, "c": 7.586, "beta": 104.49}, "sites": [["K", "4e", 0.0702, 0.1613, 0.0228], ["B", "4e", 0.2012, 0.5491, 0.0796], ["C", "4e", 0.1192, 0.6269, 0.1529], ["C", "4e", 0.1525, 0.543, 0.8649], ["C", "4e", 0.1812, 0.0633, 0.6544], ["C", "4e", 0.3357, 0.5847, 0.1508], ["C", "4e", 0.3833, 0.5947, 0.3371], ["C", "4e", 0.4108, 0.6044, 0.0409], ["C", "4e", 0.4296, 0.1387, 0.2023], ["C", "4e", 0.4733, 0.1302, 0.3887], ["C", "4e", 0.498, 0.622, 0.4123], ["N", "4e", 0.0596, 0.6825, 0.2072], ["N", "4e", 0.11, 0.5349, 0.7112], ["N", "4e", 0.1635, 0.1446, 0.7053], ["F", "4e", 0.3184, 0.1625, 0.1338], ["F", "4e", 0.3171, 0.5754, 0.4528], ["F", "4e", 0.3744, 0.5977, 0.8595], ["F", "4e", 0.4033, 0.1462, 0.4986], ["F", "4e", 0.4605, 0.1305, 0.908]], "relaxed_in": "r²SCAN", "starting_structure": "a measured one from the Crystallography Open Database"}, "values": {"mean_charges_e": {"K": 0.91, "B": 2.09, "C": 0.5, "N": -1.37, "F": -0.67}, "charges_of_unlike_sites_e": {"C1": 0.6, "C2": 0.59, "C3": 0.6, "C4": -0.39, "C5": 0.57, "C6": 0.58, "C7": 0.64, "C8": 0.64, "C9": 0.64}, "mean_basin_volumes_Å3": {"K": 21.0, "B": 2.1, "C": 9.8, "N": 23.7, "F": 15.8}}, "ground_state": {"method": "r²SCAN", "program": "our DFT code", "energy_above_hull_meV_per_atom": 623, "magnetic_order": "none"}, "notes_on_the_results": {"notes": ["The basins leave out 7% of the cell, where the density is under 0.001 electrons per bohr³."]}, "run_times": {"this_property": ["Our DFT code, r²SCAN single point with Bader charges (76 atoms, 45 k-points): 1.9 min on 16 vCPUs (AMD EPYC)."]}}